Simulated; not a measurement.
{"property": "formation energy and charge levels of a defect in a 2D semiconductor or insulator", "host": "monolayer h-BN (honeycomb)", "formula": "BN", "defect": "an adatom of Mn", "symbol": "Mn_ad", "series": ["Adatoms on monolayer h-BN, with what is put in changing", "Monolayers with Mn as an adatom, with the host changing"], "method": "Plane-wave PAW DFT in our DFT code, on a free-standing monolayer that repeats only in its plane, with no symmetry and no vibrations. r²SCAN+rVV10 made 85 rough relaxations in a cell of 50 sites at one k-point, from different sites, remade bonds, random moves and net spins, and from the lowest neutral shapes among 120 relaxations in a learned potential. The search had no starts from the learned potential PET-MAD. In 3,051 other cases its starts gave a neutral form over 0.1 eV (4% of a typical gap) below the other first starts' in 1.0%, and such a form of another defect in 2.4%. That test covered only neutral states. r²SCAN+rVV10 relaxed the lowest few at each charge in the main cell of 162 sites at Γ, and HSE06, which has no dispersion here, relaxed the lowest few of those, and each charge's shape at the next. r²SCAN+rVV10 also tried HSE06's lowest. rev-vdW-DF2 relaxed only r²SCAN+rVV10's lowest, or failing that HSE06's. Each of these three functionals has its own lattice, which is held. Forces were brought under 0.025 eV/Å. The charges from −2 to +2 were tried. The screened hybrid is a single point on HSE06's structure. It is r²SCAN with a share of exact exchange that follows the sheet's calculated screening, from 18% at short range to 100% at long range. Spin–orbit coupling is only in the values that name it, which are single points with any moment along the normal. Each listed charge's lowest state in the main cell was tested by our DFT code's search for lower electronic states. A charged cell is corrected to a lone defect by our own form of the dielectric-slab correction (after Komsa and others, Phys. Rev. X 4, 031044), with r²SCAN+rVV10's static polarisabilities and the far atoms' potentials.", "lab_check_and_known_error": "This kind missed its lab check for levels, sites and ionisation energies, and passed it for the type of doping. The levels were measured by tunnelling in Mo and W dichalcogenides on substrates, while these sheets are free, and are themselves uncertain by 0.1 to 0.35 eV. With spin–orbit shifts added, HSE06's one-electron levels missed 21 measured depths by 0.30 eV on average (14% of the gap, against a mark of 10%), mostly by being shallower, and ordered 87% of clearly different pairs rightly. Its charge transition levels missed 12 by 0.29 eV (15%), the screened hybrid's by 0.27 (14%), and both ordered only 55% rightly. HSE06 had the measured type of doping in 24 of 26 cases, and the site, shape or spin in 10 of 14, some of them measured on thicker crystals, and two hosts' ionisation energies missed by 3% on average. Before doubtful measurements were set aside those were 25 of 29, 10 of 15 and, for three hosts, 6%. No formation energy was checked against a measurement. In r²SCAN+rVV10, and mostly in Mo and W dichalcogenides, a cell about twice as large moved formation energies and levels by 0.02 eV on average (under 1% of the mean energy or gap), though a shallow carrier's can move by 0.2. In that functional VASP repeated 49 formation energies to 0.02 eV on average (0.7% of their mean size), and 99 levels to under 0.01 eV (0.3% of the gap). In 59 cases from across this kind, a search with three times the starts found an HSE06 state that was over 0.1 eV lower (4% of a typical gap) at 10 of 195 charges, by up to 0.85 eV, though at none in a Mo or W dichalcogenide.", "definitions": "A defect counts as named while its guests stay near their sites and no other atom leaves its own by most of a bond. Other defects of the same atoms, such as swaps, weren't searched in full. Charge transition levels are thermodynamic, between the lowest shapes and spins found at each charge, and include the weakly screened energy of charging a sheet in vacuum. Of the band gaps, only the screened hybrid's and G₀W₀'s have that energy too, so a level just beyond another method's edge (a negative depth) can be inside a free sheet's gap. The screened hybrid's depths can be a few tenths of an eV too large, as its gap is mostly wider than G₀W₀'s and lacks spin–orbit coupling. A substrate or a dielectric would narrow the gap, and make donors and acceptors shallower. A carrier spreads over the cell if its mean weight on the outer half of the atoms is over 60% of that on all. A charge that is only such a carrier isn't counted, and a method that doesn't hold a charge has no value for its levels. A defect that is positive at mid-gap acts as a donor, and one that is negative as an acceptor, while a neutral one may still be a deep trap. There two charges are given where a level lies within 0.1 eV, and a neutral defect's spread carrier counts as given up. The screening length is 2π times the in-plane polarisability. One-electron levels are Kohn–Sham eigenvalues above that method's valence band, aligned by the far atoms with no charge correction. They're among the ten bands on either side of the last filled one, less those that spread over the cell. Without spin or spin–orbit coupling each holds two electrons. HSE06's solid reservoirs have r²SCAN+rVV10's cells, which are scaled to its own minimum unless they hold layers, chains or molecules. In a limit that is rich in one of the host's elements, the monolayer sets the other's, and no further compound is considered. A method in which the monolayer is unstable against its elements has no such limits. Heights count from the bent sheet, and nearest atoms are in Å from the defect's middle, with z along the normal. Moments are Hirshfeld's. A small v is a vacancy.", "notes": ["The bottom of this sheet's conduction band is a weakly bound state near the vacuum level, so depths from it are less sure.", "The functionals differ over magnetic metals, and HSE06 suits them least, so formation energies from metallic Mn are less sure, though the levels don't rest on that. In HSE06, r²SCAN+rVV10 and rev-vdW-DF2 that metal has 4.0, 2.8 and 0.5 μB, and a cohesion of 2.3, 3.3 and 4.0 eV an atom.", "Mn_ad(0) has its shortest bond at 3.70 Å in r²SCAN+rVV10, which has dispersion, against HSE06's 4.23.", "At the charge +2, r²SCAN+rVV10 didn't hold a further hole at the defect.", "At the charge -2, HSE06 didn't hold a further electron at the defect."], "host_values": {"lattice_constants_Å": {"HSE06": [2.495], "r²SCAN+rVV10": [2.499], "rev-vdW-DF2": [2.509]}, "bonds_in_HSE06_Å": {"B–N": [1.44]}, "band_gap_eV": {"HSE06": 5.67, "screened hybrid": 7.72, "r²SCAN+rVV10": 5.21, "rev-vdW-DF2": 4.36, "r²SCAN+rVV10 with spin–orbit coupling": 5.21, "G₀W₀ from r²SCAN, on HSE06's structure": 7.34}, "valence_band_from_the_vacuum_eV": {"HSE06": -6.57, "screened hybrid": -7.85, "r²SCAN+rVV10": -6.04, "rev-vdW-DF2": -5.97, "r²SCAN+rVV10 with spin–orbit coupling": -6.04}, "static_screening_length_in_r²SCAN+rVV10_Å": 8.6, "formation_energy_eV_per_formula_unit": {"HSE06": -2.67, "r²SCAN+rVV10": -2.69, "rev-vdW-DF2": -2.55}}, "formation_energy_when_neutral_eV": {"from α-Mn": {"HSE06": 2.23, "r²SCAN+rVV10": 3.17, "rev-vdW-DF2": 3.85}}, "energy_released_as_the_free_neutral_atom_joins_the_sheet_eV": {"HSE06": 0.02, "r²SCAN+rVV10": 0.17, "rev-vdW-DF2": 0.16}, "charge_with_the_Fermi_level_at_mid_gap": {"HSE06": "0", "screened hybrid": "0", "r²SCAN+rVV10": "0", "rev-vdW-DF2": "0"}, "charges_stable_within_the_gap": {"HSE06": [1, 0], "screened hybrid": [1, 0, -1]}, "charge_transition_levels": [{"transition": "(+1/0)", "from_the_vacuum_eV": {"HSE06": -5.06, "screened hybrid": -4.95, "r²SCAN+rVV10": -4.66, "rev-vdW-DF2": -5.22, "r²SCAN+rVV10 with spin–orbit coupling": -4.66}, "above_the_valence_band_eV": {"HSE06": 1.5, "screened hybrid": 2.9, "r²SCAN+rVV10": 1.38, "rev-vdW-DF2": 0.76, "r²SCAN+rVV10 with spin–orbit coupling": 1.38}, "below_the_conduction_band_eV": {"HSE06": 4.16, "screened hybrid": 4.82, "r²SCAN+rVV10": 3.83, "rev-vdW-DF2": 3.61, "r²SCAN+rVV10 with spin–orbit coupling": 3.83}}, {"transition": "(0/-1)", "from_the_vacuum_eV": {"HSE06": -0.66, "screened hybrid": -0.71, "r²SCAN+rVV10": -1.12, "rev-vdW-DF2": -1.63, "r²SCAN+rVV10 with spin–orbit coupling": -1.12}, "above_the_valence_band_eV": {"HSE06": 5.91, "screened hybrid": 7.14, "r²SCAN+rVV10": 4.92, "rev-vdW-DF2": 4.34, "r²SCAN+rVV10 with spin–orbit coupling": 4.92}, "below_the_conduction_band_eV": {"HSE06": -0.24, "screened hybrid": 0.58, "r²SCAN+rVV10": 0.28, "rev-vdW-DF2": 0.02, "r²SCAN+rVV10 with spin–orbit coupling": 0.28}}], "agreement_of_the_methods": "HSE06, r²SCAN+rVV10 and rev-vdW-DF2 agree on the sign of the formation energy from the elements, and span 1.62 eV, or 42% of the largest. HSE06, screened hybrid, r²SCAN+rVV10 and rev-vdW-DF2 agree on its charge at mid-gap. From the vacuum, the 4 functionals' (+1/0) levels span 0.56 eV, or 10% of HSE06's gap. From the vacuum, the 4 functionals' (0/-1) levels span 0.97 eV, or 17% of HSE06's gap.", "states": [{"charge": 1, "method": "HSE06", "net_spin_μB": 6, "structure": "One Mn lies 2.17 Å from the sheet's middle plane, in a hollow, with 3 N at 2.54 (×2) and 2.56 Å and 3 B at 2.65 Å. The sheet bends by 0.2 Å across the cell.", "largest_moments_μB": ["Mn 5.70"], "Bader_charges_e": ["Mn +0.83"], "one_electron_levels_in_the_gap_eV": {"HSE06": ["0.00: up, filled, 83% on Mn, 11% on N, 5% on B", "4.36 (×2): up, empty, 56% on Mn, 22% on N, 22% on B", "5.38 (×3): up, empty, 60% on B, 26% on N, 14% on Mn", "5.62: up, empty, 50% on B, 44% on N, 6% on Mn", "2.86: down, empty, 81% on Mn, 11% on N, 9% on B", "3.12 (×2): down, empty, 84% on Mn, 9% on B, 7% on N", "3.59 (×2): down, empty, 92% on Mn, 5% on N", "3.75: down, empty, 86% on Mn, 8% on N, 6% on B", "5.38 (×2): down, empty, 48% on B, 28% on Mn, 25% on N", "5.65: down, empty, 64% on B, 30% on N, 6% on Mn"], "r²SCAN+rVV10 with spin–orbit coupling": ["1.75: empty", "1.81: empty", "1.90: empty", "2.23 (×2): empty", "3.11: empty", "3.66: empty", "3.70: empty", "4.59 (×2): empty", "4.68 (×2): empty", "4.72: empty", "4.88: empty", "5.03 (×4): empty", "5.10 (×2): empty"]}, "charge_correction_eV": 0.94, "nearest_atoms": ["Mn 0.00 0.00 2.28", "N 0.00 -1.43 0.18", "N 1.24 0.73 0.17", "N -1.25 0.73 0.17", "B 1.27 -0.72 0.08", "B -1.27 -0.72 0.08", "B 0.00 1.47 0.08"]}, {"charge": 0, "method": "HSE06", "net_spin_μB": 5, "structure": "One Mn lies 4.03 Å from the sheet's middle plane, in a hollow, with 2 N at 4.23 and 4.30 Å and 3 B at 4.24, 4.27 and 4.35 Å. No covalent bond's length joins the Mn to the sheet.", "largest_moments_μB": ["Mn 5.01"], "Bader_charges_e": ["Mn +0.03"], "one_electron_levels_in_the_gap_eV": {"HSE06": ["0.85: up, filled, 96% on Mn", "5.23 (×2): up, empty, 80% on Mn, 10% on B, 10% on N", "5.30: up, empty, 74% on Mn, 13% on B, 13% on N", "1.87: down, filled, 94% on Mn", "5.08 (×5): down, empty, 98% on Mn", "5.50 (×2): down, empty, 70% on Mn, 15% on B, 15% on N", "5.57: down, empty, 49% on Mn, 26% on N, 25% on B"], "r²SCAN+rVV10 with spin–orbit coupling": ["0.48: filled", "1.64: filled", "3.39: empty", "3.42: empty", "3.47 (×3): empty", "4.63: empty", "4.66: empty", "4.81 (×2): empty", "4.84: empty", "5.11: empty"]}, "nearest_atoms": ["Mn 0.00 0.00 4.04", "N -1.11 0.58 0.00", "B 0.14 1.30 0.01", "B -1.11 -0.86 0.00", "N 1.39 0.58 0.01", "N 0.14 -1.58 0.01", "B 1.39 -0.86 0.01"]}, {"charge": -1, "method": "HSE06", "net_spin_μB": 4, "structure": "One Mn lies 2.71 Å from the sheet's middle plane, in line with a site of B along the normal, with 1 B at 2.37 Å. The sheet bends by 0.4 Å across the cell.", "largest_moments_μB": ["Mn 4.46", "B -0.20"], "Bader_charges_e": ["Mn -0.21"], "one_electron_levels_in_the_gap_eV": {"HSE06": ["0.35: up, filled, 77% on Mn, 19% on N", "0.41 (×2): up, filled, 78% on N, 14% on B, 8% on Mn", "3.07: up, filled, 78% on Mn, 12% on N, 9% on B", "0.33 (×2): down, filled, 86% on N, 14% on B", "3.48: down, filled, 52% on Mn, 25% on B, 23% on N", "4.60: down, filled, 67% on Mn, 23% on B, 11% on N"], "r²SCAN+rVV10 with spin–orbit coupling": ["0.29 (×2): filled", "0.32 (×2): filled", "0.72: filled", "0.80: filled", "0.98: filled", "1.02: filled", "1.39: filled", "2.71: filled", "3.36: filled", "4.19: filled"]}, "charge_correction_eV": 1.04, "nearest_atoms": ["Mn 0.00 0.00 3.05", "B -0.01 0.00 0.68", "N 1.26 -0.73 0.33", "N -0.01 1.46 0.34", "N -1.27 -0.73 0.34"]}], "lowest_neutral_shapes_of_the_search": [{"method": "r²SCAN+rVV10, roughly, in the small cell", "above_the_lowest_eV": 0.0, "net_spin_μB": 5, "structure": "One Mn lies 3.45 Å from the sheet's middle plane, in a hollow, with 1 N at 3.68 Å and 3 B at 3.70, 3.73 and 3.81 Å. No covalent bond's length joins the Mn to the sheet."}, {"method": "r²SCAN+rVV10, roughly, in the small cell", "above_the_lowest_eV": 1.37, "net_spin_μB": 3, "structure": "One Mn lies 2.13 Å from the sheet's middle plane, bridging two atoms, with 1 N at 2.15 Å and 1 B at 2.17 Å."}, {"method": "r²SCAN+rVV10, roughly, in the small cell", "above_the_lowest_eV": 2.48, "net_spin_μB": 1, "structure": "One Mn lies 3.09 Å from the sheet's middle plane, in a hollow, with 1 N at 3.34 Å and 3 B at 3.38, 3.40 and 3.50 Å. No covalent bond's length joins the Mn to the sheet."}], "run_times": ["r²SCAN+rVV10 single point in our DFT code (50 atoms): 9 s on 4 vCPUs (AMD EPYC).", "r²SCAN+rVV10 rough relaxations of the search, up to eight in turn, in our DFT code, 18 runs (51 atoms): 79 to 3,994 s each on 4 vCPUs (AMD EPYC 9755).", "relaxations with a learned potential, and not DFT (51 atoms): 3 s on one shared H100.", "r²SCAN+rVV10 single point in our DFT code, 5 runs (162 to 163 atoms): 28 to 268 s each on 16 vCPUs (AMD EPYC, AMD EPYC 9755).", "r²SCAN+rVV10 relaxation in our DFT code, 6 runs (163 atoms): 290 to 14,875 s each on 16 vCPUs (AMD EPYC 9755, Intel Xeon 6975P-C).", "HSE06 single point in our DFT code (162 atoms): 16 s on one H200.", "HSE06 relaxation in our DFT code, 10 runs (163 atoms): 20 to 362 s each on one H100.", "HSE06 search for a lower electronic state in our DFT code, 3 runs (163 atoms): 35 to 62 s each on one H100.", "r²SCAN+rVV10 search for a lower electronic state in our DFT code, 3 runs (163 atoms): 310 to 472 s each on 16 vCPUs (AMD EPYC 9755).", "screened hybrid single point in our DFT code (162 atoms): 33 s on one H200.", "screened hybrid single point with a search for a lower electronic state in our DFT code, 3 runs (163 atoms): 76 to 136 s each on one H100.", "rev-vdW-DF2 single point in our DFT code (162 atoms): 27 s on 16 vCPUs (AMD EPYC).", "rev-vdW-DF2 relaxation with a search for a lower electronic state in our DFT code, 3 runs (163 atoms): 257 to 532 s each on 16 vCPUs (AMD EPYC 9755).", "r²SCAN+rVV10 spin–orbit single point in our DFT code (162 atoms): 14 s on one H200.", "r²SCAN+rVV10 spin–orbit single point with a search for a lower electronic state in our DFT code, 3 runs (163 atoms): 26 to 33 s each on one H100."]}